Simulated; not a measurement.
{"series": "dmpd* (dmpd is 2,4-dimethylpentadienyl, C7H11), on the clean faces of conductors", "what_changes": "the face", "about": "These values are gathered from the members' own records, and the series may have further members that aren't given here. A pair of members is compared in the methods that have both. The methods disagree on it if two put it in opposite orders, each by more than any stated margin, and it's otherwise too close to tell if one is within that margin. Signs are counted likewise. A percentage is null where the mean size is within the margin. Agreement between methods doesn't show that they're right.", "quantities": [{"quantity": "the energy of 7 CH4(g) → dmpd* + 8.5 H2(g), in eV", "methods_and_checks": ["Plane-wave PAW DFT. rev-vdW-DF2 made the structures and vibrations, from starts that learned potentials proposed, and r²SCAN+rVV10, optB88-vdW and RPBE are single points on those structures. optB88-vdW is close kin to rev-vdW-DF2, so their agreement shows little, and RPBE has no dispersion, so it binds large fragments too weakly. A star marks what is adsorbed. Each fragment is alone in its cell on a clean face, where a film that grows is crowded and rough. Energies are electronic, with no zero-point energy unless they say so. Against 9 binding energies of H, O and small molecules on Ru, Rh and Ir, derived from measurements, the mean absolute error was 0.33 eV (29% of the mean size) in rev-vdW-DF2, 0.49 (43%) in r²SCAN+rVV10, 0.33 (29%) in optB88-vdW and 0.29 (25%) in RPBE. In rev-vdW-DF2, all of them were too strong. RPBE's error is mostly that of NH₃ and two alkanes, which it binds too weakly or not at all. In rev-vdW-DF2, 7 differences between them of over 0.2 eV (0.61 on average) were 25% off, and 100% had the right sign. So rev-vdW-DF2 missed our pass mark (0.2 eV and 25%, with differences under 50% off and 85% right in sign). Trends between faces are barely tested. No measured case had a halogen, a precursor or a large ligand, or was on Mo or a compound."], "members": [{"member": "Ru(0001)", "rev-vdW-DF2": 3.94, "r²SCAN+rVV10": 4.3, "optB88-vdW": 4.18, "RPBE": 6.97}, {"member": "Ru(10-11)", "rev-vdW-DF2": 3.7, "r²SCAN+rVV10": 4.08, "optB88-vdW": 3.89, "RPBE": 6.64}, {"member": "Ru(10-15)", "rev-vdW-DF2": 3.17, "r²SCAN+rVV10": 3.53, "optB88-vdW": 3.22, "RPBE": 5.78}], "agreement": {"margin": 0.05, "all methods but RPBE": {"on_each_member's_sign": {"agree": 3, "disagree": 0}, "on_each_pair's_order": {"agree": 3, "disagree": 0}}, "all methods": {"on_each_member's_sign": {"agree": 3, "disagree": 0}, "on_each_pair's_order": {"agree": 3, "disagree": 0}}, "r²SCAN+rVV10 against rev-vdW-DF2": {"on_each_member's_sign": {"agree": 3, "disagree": 0}, "on_each_pair's_order": {"agree": 3, "disagree": 0}, "mean_difference": 0.367, "mean_absolute_difference_as_percent_of_the_mean_size": 10.2, "mean_absolute_difference_in_changes_between_members_as_percent_of_their_mean_size": 2.6}, "optB88-vdW against rev-vdW-DF2": {"on_each_member's_sign": {"agree": 3, "disagree": 0}, "on_each_pair's_order": {"agree": 3, "disagree": 0}, "mean_difference": 0.16, "mean_absolute_difference_as_percent_of_the_mean_size": 4.4, "mean_absolute_difference_in_changes_between_members_as_percent_of_their_mean_size": 24.7}, "RPBE against rev-vdW-DF2": {"on_each_member's_sign": {"agree": 3, "disagree": 0}, "on_each_pair's_order": {"agree": 3, "disagree": 0}, "mean_difference": 2.86, "mean_absolute_difference_as_percent_of_the_mean_size": 79.4, "mean_absolute_difference_in_changes_between_members_as_percent_of_their_mean_size": 54.5}}}]}